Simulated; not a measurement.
{"formula": "BiTeI", "space_group": "P3m1", "property": "the optical frequencies, with the atoms that move in each", "method": {"name": "lattice dynamics at Γ, starting from the crystal as relaxed in OFR2", "program": "VASP 6.6.1", "run_in": "OFR2", "as_run": ["VASP calculated the vibrations at Γ from displacements in OFR2, for the relaxed crystal."], "in_general": "The harmonic frequencies at the zone centre of the primitive cell are calculated in the ground state's own method and magnetic order, for a metal or an insulator. They leave out the longitudinal shift, anharmonicity and the rest of the zone, so they can't show that a crystal is stable. Against 15 or more crystals' measurements, r²SCAN's and HSE06's highest frequency was typically 2 or 3% off, more if soft. Our DFT code gives the force constants, or VASP the forces on displaced atoms, from which our own scripts take them. The scripts impose the crystal's symmetry and the acoustic sum rule, and find the modes.", "caveats": ["It is sometimes given in P3, a subgroup of this structure's P3m1."]}, "notes": ["VASP calculated the vibrations at Γ from displacements in OFR2, for the relaxed crystal."], "structure": {"cell": {"a": 4.341, "c": 7.016}, "sites": [["Bi", "1a", 0, 0, 0], ["Te", "1b", "1/3", "2/3", 0.2416], ["I", "1c", "2/3", "1/3", 0.7043]], "relaxed_in": "OFR2", "starting_structure": "a calculated one from the Materials Project"}, "values": {"lowest_optical_vibration_at_Γ_in_cm⁻¹": 62, "highest_vibration_at_Γ_without_the_longitudinal_shift_in_cm⁻¹": 152}, "notes_on_the_results": {"notes": ["Optical vibrations at Γ in cm⁻¹, each with the element that has the largest share of its kinetic energy: 62 (×2, 66% I), 99 (70% I), 109 (×2, 72% Te), 152 (50% Te). In a polar crystal these are the transverse frequencies.", "Each element's frequency in cm⁻¹, if one of its atoms moved in every primitive cell, all in step, with the other atoms held, as a root mean square over sites and directions: Bi 80, Te 101 and I 69. The root mean square of all the frequencies at Γ, with the three acoustic ones as zero, is 85 cm⁻¹."]}, "run_times": {"this_calculation": ["VASP, OFR2 forces in one displaced cell for Γ phonons, 6 runs (3 atoms, 240 k-points): 67 s to 2.0 min each on 16 vCPUs, summing to 9.2 min."]}}